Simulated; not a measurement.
{"material": "amorphous SiO₂/largely crystalline HfO₂ with an oxide layer of 50% V and 50% Zr", "family": "dipole layers between amorphous silica and largely crystalline hafnia", "design": {"dopant": "V", "codopant": "Zr", "share": 50}, "added_cations_1e14_per_cm2": {"V": 3.63, "Zr": 3.63}, "method": "Learned potentials made this structure. NEP89 quenched the two films, and PET-MAD relaxed them, and then, with every mass set to 25 u, melted the middle of the stack at 5000 K, held it at 3200 K for 4.5 ps, cooled it to 1400 K in 9 ps and then to 100 K, and relaxed it. r²SCAN at 500 eV (PAW, Γ point, dipole correction) then relaxed it for up to 12 steps, towards 0.12 eV/Å. Atoms tagged 0 stayed where the potentials put them, and those tagged 2 moved as one body. The undoped stacks' and crystalline oxides' values were calculated beforehand in the DFT code, with the same PAW files. A threshold shift is the vacuum step of a blank, which is the same stack with a layer of HfO₂, less this stack's.", "check_against_measurements": "This method missed its check: for six elements, differences between mean shifts were 0.32 V off, where 0.25 was allowed and predicting no change gives 0.44. That supports a large change's direction, and not its size. The other quantities are unchecked. No measured shift was compared for V. No measured shift was compared for Zr.", "limits": "There is no silicon channel, gate metal or fixed charge, and the layer was put at the interface by hand. The potentials have no explicit long-range electrostatics. PET-MAD's energies favour large dipoles more than r²SCAN's do, so it probably exaggerates differences between layers. The slab's free faces can set its gap. The melt's height is fixed by an assumed volume for each oxide, which the added thickness mostly repeats.", "note": "This is one small glass. Its step scatters from glass to glass by 0.6 to 1.2 V, depending on the layer, so only the mean of many is a prediction. A state's shares are as the DFT code divides it among the atoms, and another division would give other shares.", "zero_of_the_shifts": "The blank only adds HfO₂ to HfO₂, which should shift nothing, yet its vacuum step lies 0.26 ± 0.05 V from that of the stack with no layer, for an unknown cause. So the zero of these shifts is unsure by about that much, and those from the blank were mostly more negative than the measured ones. This layer's mean shift is negative from the blank and positive from the stack with no layer, so the calculation doesn't show which way it moves a threshold.", "threshold_shift_of_all_cells_V": {"mean": -0.211, "standard_error": 0.069, "cells": 127, "mean_from_the_stack_with_no_layer": 0.052}, "r2SCAN": {"vacuum_step_hafnia_less_silica_eV": -2.035, "slab_gap_eV": 1.497, "highest_filled_state_shares": {"O": 0.96, "Si": 0.02, "Hf": 0.0, "V": 0.0, "Zr": 0.01}, "lowest_empty_state_shares": {"O": 0.22, "Si": 0.0, "Hf": 0.02, "V": 0.75, "Zr": 0.01}, "threshold_shift_V": 0.945, "largest_force_left_eV_per_angstrom": 0.116, "dopants": {"V": {"effective_coordination_number": 3.96, "oxygen_bond_angstrom": 1.725, "share_of_its_oxygens_on_Si": 0.29, "share_of_its_oxygens_on_Hf": 0.53}, "Zr": {"effective_coordination_number": 4.96, "oxygen_bond_angstrom": 2.073, "share_of_its_oxygens_on_Si": 0.38, "share_of_its_oxygens_on_Hf": 0.52}}, "Si_O_Si_bridges": 37, "oxygens_on_one_Si": 22, "O_O_bonds": 0}, "structure_from_the_learned_potentials": {"cell_angstrom": [10.5, 10.5, 30.0], "elements": "O O O Si O O Si Si O O O O O O Si O O Si Si O O O Si O O Si Si Si Si O O O Si Si O O O O O O O O O Si O Si O O O O O O Si Si Si O Si O Si O Si O O Si O Si Si O O O O O O O Hf Hf O O O Hf O O O Hf O Hf Hf O O O O Hf O Hf O O Hf O Hf O Hf O O Hf O Hf O O O O O O Hf O O O O Hf Hf Hf O O O O O Hf O Hf O O O Hf Hf Hf O O Hf O Hf O O O O O V Zr V O O O O O O O O O V O O Zr O O O Zr O O O Zr O V", "tags": "01010100010011000111100111110000001010000111001100110011100000001111001121211112211112222111111121111222212212222111221122211112121121122122112111111111111111111111111111", "positions_angstrom": [[1.491, 1.993, 8.915], [2.402, 3.851, 10.414], [9.067, 2.102, 5.409], [3.534, 8.667, 13.82], [9.126, 8.83, 7.567], [3.235, 5.208, 14.722], [10.117, 4.784, 8.291], [3.852, 3.66, 6.578], [1.049, 8.034, 7.633], [4.819, 8.596, 10.302], [8.272, 7.332, 5.566], [5.706, 0.946, 8.136], [7.663, 2.04, 9.919], [0.439, 10.208, 8.48], [5.2, 6.271, 7.192], [8.322, 10.027, 5.371], [3.523, 3.583, 8.138], [0.949, 0.642, 9.643], [8.634, 6.356, 15.617], [7.314, 9.432, 14.449], [8.201, 6.089, 14.06], [2.605, 4.09, 5.666], [10.39, 8.672, 8.569], [2.184, 10.375, 10.406], [8.517, 9.264, 12.137], [7.842, 4.562, 13.551], [9.855, 9.398, 11.298], [0.969, 4.287, 11.004], [1.323, 4.971, 6.04], [8.034, 4.657, 5.763], [4.728, 7.453, 6.187], [4.507, 6.543, 8.64], [7.152, 0.854, 8.887], [3.943, 8.838, 6.482], [2.462, 7.761, 10.264], [4.949, 4.838, 6.488], [10.378, 4.864, 9.882], [9.481, 3.463, 7.587], [6.614, 1.457, 5.69], [8.233, 0.871, 7.668], [0.058, 4.29, 5.301], [6.847, 10.147, 9.876], [7.712, 4.241, 11.982], [3.824, 7.865, 9.302], [1.112, 4.947, 7.668], [1.286, 8.006, 6.021], [10.173, 0.472, 10.76], [4.009, 1.73, 10.108], [4.82, 10.1, 6.056], [6.773, 6.34, 7.454], [0.129, 3.081, 11.644], [9.888, 8.331, 10.042], [9.26, 3.594, 5.97], [5.319, 1.043, 6.546], [2.953, 2.729, 9.397], [3.333, 9.371, 12.354], [0.598, 1.288, 16.383], [9.29, 6.03, 7.651], [9.034, 8.709, 5.942], [0.013, 8.662, 5.293], [8.076, 6.075, 6.57], [2.578, 8.879, 5.632], [1.52, 6.485, 5.543], [8.101, 0.973, 6.045], [2.3, 7.594, 13.822], [2.142, 9.005, 11.291], [7.478, 10.202, 13.032], [0.722, 8.931, 12.064], [3.565, 8.89, 8.062], [4.25, 2.17, 6.15], [5.973, 10.436, 12.437], [6.407, 4.164, 14.279], [6.832, 5.385, 24.001], [6.863, 1.95, 18.551], [4.12, 5.622, 24.101], [4.215, 9.566, 20.38], [9.604, 7.694, 15.835], [7.361, 4.112, 20.882], [2.163, 3.855, 20.686], [4.237, 1.72, 24.14], [8.144, 0.271, 24.143], [4.51, 2.078, 15.461], [4.835, 3.302, 20.387], [9.41, 8.898, 20.41], [0.714, 1.961, 14.935], [6.902, 7.313, 23.314], [1.338, 3.578, 22.532], [5.199, 7.335, 24.534], [10.418, 3.503, 24.12], [0.301, 10.298, 20.838], [7.188, 2.195, 15.924], [0.968, 3.894, 18.533], [2.534, 6.557, 21.091], [3.879, 0.493, 16.429], [8.359, 1.345, 21.736], [3.095, 0.723, 21.017], [9.495, 9.093, 23.936], [9.066, 3.595, 13.99], [6.613, 6.974, 18.373], [5.97, 0.15, 20.617], [9.812, 1.524, 20.193], [7.961, 8.071, 24.707], [8.247, 6.195, 22.17], [9.11, 5.122, 23.695], [5.627, 1.969, 22.707], [10.493, 3.813, 15.402], [2.651, 2.129, 23.059], [4.83, 5.41, 22.286], [3.182, 9.081, 22.028], [2.266, 5.035, 23.538], [2.915, 0.012, 24.3], [8.419, 9.026, 22.226], [6.322, 3.891, 22.553], [5.592, 9.933, 16.721], [5.573, 8.559, 19.16], [10.445, 5.086, 22.059], [10.194, 6.782, 24.18], [4.11, 8.949, 23.77], [3.227, 2.039, 19.589], [6.041, 8.36, 15.544], [4.568, 3.67, 24.615], [5.428, 0.03, 24.261], [7.955, 3.31, 23.599], [5.486, 4.118, 17.026], [0.218, 7.398, 20.853], [9.054, 5.503, 20.28], [7.785, 5.224, 18.616], [9.322, 1.814, 23.477], [8.129, 7.4, 19.735], [0.142, 0.365, 24.088], [7.817, 8.989, 17.458], [6.456, 3.783, 19.061], [6.764, 0.13, 22.635], [3.757, 5.082, 20.283], [9.193, 5.052, 16.324], [2.813, 7.363, 23.996], [1.624, 0.233, 22.567], [10.411, 2.586, 17.186], [1.23, 6.84, 22.789], [5.735, 8.784, 22.367], [0.302, 1.928, 21.997], [2.767, 6.157, 18.655], [0.772, 8.809, 22.903], [10.067, 10.497, 16.45], [2.021, 5.884, 13.721], [6.617, 0.009, 18.636], [9.489, 8.962, 17.031], [8.185, 1.158, 12.946], [7.23, 6.838, 16.324], [5.35, 5.664, 19.242], [9.727, 3.529, 19.762], [0.298, 5.758, 19.092], [4.253, 0.582, 18.586], [0.602, 5.572, 14.481], [4.929, 7.911, 13.99], [4.796, 6.94, 16.796], [1.656, 7.158, 19.641], [2.445, 8.624, 19.411], [8.622, 0.019, 19.38], [5.048, 10.493, 10.715], [3.209, 3.762, 18.409], [10.352, 8.516, 18.388], [1.234, 1.931, 19.31], [8.685, 2.513, 11.608], [1.572, 4.562, 16.684], [2.015, 0.844, 16.986], [3.384, 9.715, 15.021], [3.635, 5.275, 16.864], [1.547, 5.388, 12.093], [5.943, 3.104, 15.603]]}, "structure_after_r2SCAN": {"cell_angstrom": [10.5, 10.5, 30.0], "elements": "O O O Si O O Si Si O O O O O O Si O O Si Si O O O Si O O Si Si Si Si O O O Si Si O O O O O O O O O Si O Si O O O O O O Si Si Si O Si O Si O Si O O Si O Si Si O O O O O O O Hf Hf O O O Hf O O O Hf O Hf Hf O O O O Hf O Hf O O Hf O Hf O Hf O O Hf O Hf O O O O O O Hf O O O O Hf Hf Hf O O O O O Hf O Hf O O O Hf Hf Hf O O Hf O Hf O O O O O V Zr V O O O O O O O O O V O O Zr O O O Zr O O O Zr O V", "tags": "01010100010011000111100111110000001010000111001100110011100000001111001121211112211112222111111121111222212212222111221122211112121121122122112111111111111111111111111111", "positions_angstrom": [[1.491, 1.993, 8.915], [2.342, 3.837, 10.434], [9.067, 2.102, 5.409], [3.37, 8.546, 13.851], [9.126, 8.83, 7.567], [2.95, 5.108, 14.802], [10.117, 4.784, 8.291], [3.852, 3.66, 6.578], [1.049, 8.034, 7.633], [4.759, 8.593, 10.326], [8.272, 7.332, 5.566], [5.706, 0.946, 8.136], [7.614, 2.03, 9.944], [0.454, 10.202, 8.492], [5.2, 6.271, 7.192], [8.322, 10.027, 5.371], [3.523, 3.583, 8.138], [0.936, 0.648, 9.656], [8.251, 6.342, 15.601], [7.102, 9.453, 14.436], [7.873, 6.092, 14.031], [2.605, 4.09, 5.666], [10.39, 8.672, 8.569], [2.163, 10.381, 10.443], [8.471, 9.286, 12.167], [7.526, 4.572, 13.494], [9.795, 9.412, 11.289], [0.908, 4.275, 11.014], [1.323, 4.971, 6.04], [8.034, 4.657, 5.763], [4.728, 7.453, 6.187], [4.507, 6.543, 8.64], [7.152, 0.854, 8.887], [3.943, 8.838, 6.482], [2.405, 7.758, 10.223], [4.949, 4.838, 6.488], [10.351, 4.871, 9.884], [9.481, 3.463, 7.587], [6.614, 1.457, 5.69], [8.233, 0.871, 7.668], [0.058, 4.29, 5.301], [6.855, 10.111, 9.836], [7.451, 4.238, 11.924], [3.796, 7.853, 9.298], [1.112, 4.947, 7.668], [1.286, 8.006, 6.021], [10.139, 0.476, 10.752], [3.991, 1.747, 10.092], [4.82, 10.1, 6.056], [6.773, 6.34, 7.454], [0.024, 3.112, 11.677], [9.829, 8.35, 10.029], [9.26, 3.594, 5.97], [5.319, 1.043, 6.546], [2.933, 2.745, 9.396], [3.222, 9.244, 12.402], [0.228, 1.277, 16.36], [9.29, 6.03, 7.651], [9.034, 8.709, 5.942], [0.013, 8.662, 5.293], [8.076, 6.075, 6.57], [2.578, 8.879, 5.632], [1.52, 6.485, 5.543], [8.101, 0.973, 6.045], [2.085, 7.542, 13.957], [2.084, 8.981, 11.277], [7.371, 10.206, 13.008], [0.658, 8.917, 12.045], [3.565, 8.89, 8.062], [4.25, 2.17, 6.15], [5.886, 10.429, 12.372], [6.101, 4.149, 14.23], [6.359, 5.322, 24.014], [6.298, 1.891, 18.542], [3.647, 5.559, 24.114], [3.764, 9.508, 20.391], [9.245, 7.657, 15.847], [6.893, 4.057, 20.896], [1.686, 3.802, 20.68], [3.763, 1.656, 24.154], [7.671, 0.207, 24.156], [4.264, 2.015, 15.458], [4.374, 3.244, 20.45], [8.946, 8.836, 20.422], [0.316, 1.958, 14.911], [6.428, 7.249, 23.328], [0.864, 3.515, 22.545], [4.725, 7.272, 24.547], [9.944, 3.439, 24.134], [-0.153, 10.236, 20.852], [6.93, 2.309, 15.97], [0.552, 3.872, 18.55], [2.064, 6.499, 21.127], [3.568, 0.474, 16.445], [7.898, 1.281, 21.751], [2.644, 0.671, 21.037], [9.021, 9.029, 23.95], [8.77, 3.616, 13.922], [6.114, 6.893, 18.341], [5.506, 0.093, 20.65], [9.378, 1.474, 20.202], [7.487, 8.007, 24.721], [7.774, 6.132, 22.183], [8.637, 5.059, 23.708], [5.154, 1.906, 22.721], [10.147, 3.816, 15.399], [2.177, 2.065, 23.072], [4.357, 5.346, 22.3], [2.715, 9.03, 22.038], [1.792, 4.971, 23.551], [2.441, -0.052, 24.314], [7.946, 8.962, 22.239], [5.849, 3.827, 22.566], [5.324, 9.997, 16.77], [5.145, 8.508, 19.178], [9.969, 5.016, 22.072], [9.72, 6.719, 24.194], [3.636, 8.886, 23.784], [2.772, 1.953, 19.585], [5.798, 8.46, 15.537], [4.094, 3.606, 24.629], [4.955, -0.034, 24.274], [7.482, 3.246, 23.612], [5.109, 4.111, 17.003], [-0.253, 7.335, 20.881], [8.57, 5.455, 20.283], [7.294, 5.167, 18.617], [8.848, 1.751, 23.491], [7.683, 7.349, 19.728], [-0.331, 0.301, 24.101], [7.46, 8.958, 17.429], [5.973, 3.725, 19.09], [6.291, 0.066, 22.648], [3.296, 5.01, 20.35], [8.81, 5.03, 16.297], [2.34, 7.299, 24.01], [1.15, 0.169, 22.58], [10.043, 2.57, 17.174], [0.756, 6.776, 22.802], [5.261, 8.72, 22.381], [-0.166, 1.871, 22.011], [2.27, 6.055, 18.705], [0.298, 8.745, 22.917], [9.718, 10.476, 16.47], [1.796, 5.839, 13.777], [6.204, -0.056, 18.683], [9.127, 8.933, 17.032], [8.059, 1.169, 12.958], [6.845, 6.831, 16.293], [4.836, 5.578, 19.215], [9.266, 3.471, 19.746], [-0.182, 5.71, 19.114], [3.78, 0.461, 18.609], [0.326, 5.53, 14.442], [4.762, 7.778, 14.015], [4.429, 6.92, 16.889], [1.18, 7.085, 19.669], [1.971, 8.536, 19.425], [8.184, -0.025, 19.392], [5.034, 10.503, 10.622], [2.821, 3.673, 18.414], [9.93, 8.464, 18.418], [0.791, 1.871, 19.307], [8.566, 2.567, 11.659], [1.182, 4.569, 16.722], [1.676, 0.851, 16.906], [3.32, 9.617, 15.052], [3.269, 5.246, 16.938], [1.472, 5.375, 12.12], [5.639, 3.125, 15.59]]}, "run_times": ["melt and quench of 2 cells with the learned potential PET-MAD, 64 runs (170 atoms): 2,926 to 6,431 s each on 4 vCPUs (AMD EPYC, Intel Xeon).", "r²SCAN relaxation, 128 runs (170 atoms): 110 to 1,240 s each on 16 vCPUs (AMD EPYC, Intel Xeon).", "HSE06 single point, 3 runs (170 atoms): 637 to 2,384 s each on 16 vCPUs (AMD EPYC, Intel Xeon)."]}